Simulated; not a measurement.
{"title": "On GaN(0001), with three Cl for every four top Ga atoms, one Ga atom takes 1 acac in exchange for the surface's halide", "sort": "ligand exchange", "process": "A model of a step in thermal atomic layer etching. Materials and reagents are varied systematically, so this pair needn't be a known or workable etch.", "surface": "GaN(0001), with three Cl for every four top Ga atoms. The reacting atom is one of the top Ga atoms, chosen for its bonds to Cl. It starts with 3 N and 2 Cl as neighbours, of which no Cl is terminal.", "notation": "Each energy is that of its equation's right side less the left, so it's negative where energy is released. What isn't in square brackets is a gas. acac is acetylacetonate.", "series": [{"series": "On chlorides, heavier halides and chlorinated surfaces, a metal atom takes 1 acac in exchange for the surface's halide", "what_changes": "the surface", "here": "GaN(0001), with three Cl for every four top Ga atoms"}, {"series": "On GaN(0001), with three Cl for every four top Ga atoms, one Ga atom takes 1 of an anionic ligand in exchange for the surface's halide", "what_changes": "the ligand", "here": "acac"}, {"series": "On GaN(0001), with three Cl for every four top Ga atoms, one Ga atom takes one acac after another", "what_changes": "their number", "here": 1}], "method": {"slab": "The slab was cut from the bulk crystal, with 4 bilayers, and H on three in four of the back's N atoms, which fills its bands. The lowest 2 bilayers and those H are held. For this record DFT relaxed all but the 57 held atoms of the slab's 114 (Ga₄₈N₄₈H₉Cl₉), in a periodic cell of 11.01 by 11.01 Å at 120° (1.05 nm²) that is 32.5 Å high.", "dft": "Plane-wave PAW DFT in our DFT code, with a cutoff of 570 eV (around which the plane waves fade out), a 2×2 mesh of k-points shifted from Γ by 0.5 and 0.5 of a step, Gaussian smearing of 0.02 eV and a dipole correction. Each gas is one molecule in a box, at the same cutoff. Structures were converged on r²SCAN+rVV10's own forces, to 0.03 eV/Å unless a doubt says otherwise, by our optimiser, in which a learned potential only chooses the next point. Each energy is then a single point with a search for lower electronic states, magnetic ones included. The values in HSE06-D3(BJ), rev-vdW-DF2, RPBE and ωB97M-V are such single points on r²SCAN+rVV10's structures, and not those methods' own minima or saddles. RPBE has no dispersion term, so can put a state that dispersion binds, as it does a large adsorbed molecule, far too high.", "search": "Each changed surface was searched with the potential PET-MAD-S 1.6, learned from r²SCAN without spin, with D3(BJ) added, in 192 relaxations from random starts, short hot dynamics, ligands placed anew and hops of anions. Only forms in which every ligand is whole and bonded to the reacting atom, and no other metal atom has moved by over 1.6 Å, were counted. Molecules' shapes and spins were searched with the learned potential OrbMol-v2. DFT relaxed the lowest one or few of each, and its own lowest is given. A lower form may exist."}, "known_errors": ["This sort missed our check against the temperatures at which chlorosilanes and TiCl₄ begin to etch fluoride powders, which tests only an order. Over 17 cases, the energy of an atom's whole removal from one flat face in r²SCAN+rVV10 put 28 of 38 like pairs (74%) in the measured order, where the mark was 75% and chance gives 50%. Those cases rest on seven slabs, and no other ligand or sort of surface was tested.", "A search with twice the effort and another seed led DFT to a form of one of the changed surfaces over 0.1 eV lower in 11 of 46 repeated cases (by up to 1.33 eV). Those repeats were made without any deeper search. On halides, slabs with 1.5 to 2.1 times the atoms changed 12 cases' energies by 0.076 eV on average (2.1% of their mean size), and by at most 0.22. VASP, on the same structures and where it found the same total moments, changed 26 cases' energies by 0.035 eV on average (1.3% of their mean size), and by at most 0.18. A finer k-mesh changed 24 cases' energies by 0.007 eV on average (0.2% of their mean size), and by at most 0.08.", "With two or more ligands on the atom, one search alone can miss a far lower form. ", "Molecules and crystals passed our check of the changes between like cases, against measured or tabulated enthalpies, which include the vibrations that these energies lack. r²SCAN+rVV10's mean errors, with their shares of the enthalpies' mean size, were 0.17 eV (5%) for 19 sublimations of halides, 0.10 eV (9%) for 13 gaseous dimers and adducts, 0.31 eV (33%) for 9 gas reactions that each exchange two to four F for Cl (half of it from InF₃ alone) and 0.33 eV (35%) for 4 reactions that form gaseous acetylacetonates. In the first two groups its values mostly lie above the enthalpies. On r²SCAN+rVV10's structures the four shares were 4, 8, 50 and 52% in HSE06-D3(BJ); 11, 10, 39 and 46% in rev-vdW-DF2; 43, 42, 41 and 53% in RPBE; 4, 5, 35 and 24% in ωB97M-V.", "Energies are electronic ones, extrapolated to no smearing, with no zero-point, thermal or entropy terms and no spin–orbit coupling. They hold for this slab and coverage, and the slab's size wasn't varied for this case.", "These are differences between minima. No barrier was calculated, nor any decomposition of the ligands, and each gas is the one written molecule, though some would condense or form larger ones."], "doubts": ["The slab is undoped, so the field of the crystal's spontaneous polarisation isn't screened by carriers."], "values": [{"quantity": "energy to take up the last ligand from its acid", "definition": "[the starting surface] + Hacac → [the surface with 1 acac on its Ga atom and 1 Cl fewer] + HCl", "eV": {"r²SCAN+rVV10": -0.15, "HSE06-D3(BJ)": -0.08, "rev-vdW-DF2": 0.15, "RPBE": 1.36, "ωB97M-V": -0.36}, "agreement": "The 4 methods with dispersion disagree on the sign, and span 0.51 eV, at least twice the size of r²SCAN+rVV10's value. RPBE, without dispersion, has the opposite sign to r²SCAN+rVV10."}], "notes": ["With 1 acac, 2 of the surface's own Cl have gone to new sites, and that state's energy includes this, on which the methods can differ much."], "states": {"about": "All of these are r²SCAN+rVV10's, unless a key names another method. An atom's number is its place in the cell, and a bonded neighbour is any atom within about 1.3 times the sum of the covalent radii. A slab's gap and edges are those of the whole thin slab at its k-points, surface states and underside included, so they aren't the material's own. Those points omit Γ, so they can overstate even the slab's gap, and serve only to compare states. The dipole is the whole cell's, and is positive where its positive end is on top. Numbers differ from state to state. Positions are those of the reacting atom, its ligands and their bonded neighbours, or of the atoms around a vacancy, with the vacuum along +z.", "each": [{"state": "the starting surface", "formula": "Ga₄₈N₄₈H₉Cl₉", "bonded_neighbours_Å": {"Ga90": "N74 1.95, N78 1.97, N81 1.98, Cl111 2.58, Cl107 2.64"}, "bonds_that_tie_it_to_the_surface_Å": {"Ga90": [1.95, 1.97, 1.98, 2.58, 2.64]}, "bader_charges_e": {"Ga90": 1.68}, "gap_eV": {"r²SCAN+rVV10": 3.03, "HSE06-D3(BJ)": 3.75}, "band_edges_from_the_vacuum_eV": {"r²SCAN+rVV10": {"highest_filled": -7.92, "lowest_empty": -4.89}, "HSE06-D3(BJ)": {"highest_filled": -8.5, "lowest_empty": -4.75}}, "dipole_e_Å": -2.03, "positions_Å": "N74 3.71 -0.10 14.73; N78 3.63 3.10 14.79; N81 6.39 1.68 14.70; Ga90 4.57 1.50 15.44; Cl107 2.76 0.96 17.29; Cl111 6.00 0.35 17.26"}, {"state": "the surface with 1 acac on its Ga atom and 1 Cl fewer", "formula": "Ga₄₈C₅H₁₆N₄₈O₂Cl₈", "other_starts_relaxed_by_dft_lie_higher_by_eV": [0.0, 0.0, 0.04], "bonded_neighbours_Å": {"Ga90": "O120 1.91, N81 1.96, N74 1.96, N78 1.97"}, "bonds_that_tie_it_to_the_surface_Å": {"Ga90": [1.96, 1.96, 1.97]}, "ligands'_bonds_to_metal_atoms_Å": ["acac: O114–Ga91 1.86, O120–Ga90 1.91"], "rise_from_its_starting_place_Å": 0.02, "bader_charges_e": {"Ga90": 1.77, "O114": -1.28, "O120": -1.29, "sum over the ligands": -0.65}, "gap_eV": {"r²SCAN+rVV10": 2.33, "HSE06-D3(BJ)": 3.03}, "band_edges_from_the_vacuum_eV": {"r²SCAN+rVV10": {"highest_filled": -6.26, "lowest_empty": -3.93}, "HSE06-D3(BJ)": {"highest_filled": -6.81, "lowest_empty": -3.78}}, "dipole_e_Å": -1.48, "positions_Å": "N74 3.72 -0.01 14.76; N78 3.60 3.20 14.81; N81 6.39 1.62 14.75; Ga90 4.57 1.61 15.46; Ga91 4.59 4.76 15.43; O114 4.71 5.37 17.18; C115 4.65 5.10 18.43; C116 4.57 6.26 19.36; C117 4.67 3.82 18.99; C118 4.86 2.61 18.34; C119 4.94 1.39 19.18; O120 5.02 2.56 17.06; H121 3.78 6.09 20.10; H122 4.38 7.18 18.82; H123 5.51 6.35 19.90; H124 4.60 3.78 20.07; H125 4.81 0.48 18.61; H126 4.22 1.44 20.00; H127 5.94 1.37 19.63"}, {"state": "Hacac", "formula": "C₅H₈O₂", "bonded_neighbours_Å": {"H1": "O8 1.03"}, "bader_charges_e": {"H1": 0.65, "O8": -1.2}}, {"state": "HCl", "formula": "HCl", "bonded_neighbours_Å": {"H1": "Cl2 1.28"}, "bader_charges_e": {"H1": 0.29, "Cl2": -0.29}}]}, "run_times": ["r²SCAN+rVV10 relaxation in our DFT code, with the learned potential PET-MAD choosing the steps, 5 runs (114 to 127 atoms): 93 to 248 s each on 16 vCPUs (AMD EPYC, Intel Xeon).", "r²SCAN+rVV10 single point in our DFT code, with a search for lower electronic states, 5 runs (114 to 127 atoms): 192 to 483 s each on 16 vCPUs (AMD EPYC, Intel Xeon).", "search for low forms with the learned potential PET-MAD and D3(BJ), 2 runs (114 to 127 atoms): 2,215 to 3,644 s each on 16 vCPUs (AMD EPYC).", "rev-vdW-DF2 single point in our DFT code, with a search for lower electronic states, 2 runs (114 to 127 atoms): 173 to 215 s each on 16 vCPUs (Intel Xeon, Intel Xeon 6975P-C).", "RPBE single point in our DFT code, with a search for lower electronic states, 2 runs (114 to 127 atoms): 128 to 372 s each on 16 vCPUs (AMD EPYC, Intel Xeon).", "HSE06-D3(BJ) single point in our DFT code, with a search for lower electronic states, 2 runs (114 to 127 atoms): 27 to 30 s each on one H100.", "ωB97M-V single point in our DFT code, with a search for lower electronic states, 2 runs (114 to 127 atoms): 77 to 78 s each on one H100.", "search for a molecule's low forms with the learned potential OrbMol-v2, 2 runs (2 to 15 atoms): 9 to 105 s each on 8 vCPUs (AMD EPYC).", "r²SCAN+rVV10 relaxation of a molecule in our DFT code, with the learned potential OrbMol-v2 choosing the steps, 2 runs (2 to 15 atoms): 13 to 28 s each on 16 vCPUs (AMD EPYC).", "r²SCAN+rVV10 single point of a molecule in our DFT code, with a search for lower electronic states, 2 runs (2 to 15 atoms): 37 to 48 s each on 8 vCPUs (AMD EPYC).", "rev-vdW-DF2 single point of a molecule in our DFT code, with a search for lower electronic states, 2 runs (2 to 15 atoms): 21 to 30 s each on 8 vCPUs (AMD EPYC).", "RPBE single point of a molecule in our DFT code, with a search for lower electronic states, 2 runs (2 to 15 atoms): 9 to 18 s each on 8 vCPUs (AMD EPYC).", "HSE06-D3(BJ) single point of a molecule in our DFT code, with a search for lower electronic states (15 atoms): 13 s on one H200.", "ωB97M-V single point of a molecule in our DFT code, with a search for lower electronic states (15 atoms): 21 s on one H200.", "HSE06-D3(BJ) single point of a molecule in our DFT code, with a search for lower electronic states (2 atoms): 17 s on 8 vCPUs (AMD EPYC).", "ωB97M-V single point of a molecule in our DFT code, with a search for lower electronic states (2 atoms): 60 s on 8 vCPUs (AMD EPYC)."]}